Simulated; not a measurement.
{"formula": "Cu2As2Se5", "space_group": "C2/m", "property": "orbital make-up of the electronic states", "method": {"name": "r²SCAN+rVV10, with Löwdin's projections of the states", "program": "our DFT code", "known_error": "In our tests on 61 crystals, our DFT code and VASP agreed within 0.05 eV on a centre and 1 point on a share nine times in ten, but another choice of orbitals often changes a share by 10 to 60% of itself, and typically moves a centre by 0.1 eV, or by 0.3 for an early metal's d and 0.7 for a metal's p."}, "notes": ["Our DFT code projects the states on free atoms' orbitals, made orthogonal by Löwdin's method, and our own script averages over energy, so counts and shares are approximate.", "A shell's centre is the mean energy of the middle 80% of its filled states, over all its element's atoms, and its marks are the means around their 10% and 90% points. Its count includes its share of the bonds, so a formally empty shell has one too.", "Energies are from the Fermi level, and states are counted down to −12 eV, or −17 for As 4s, As 4p and Se 4p. A shell may have gaps between its marks, so its centre is a mean and needn't be a level. Weight in a distant band can pull a mark far out, and the centre too.", "Densities of states are of both spins, and are converged to about 5%, except beside narrow peaks and in dips. Those at the Fermi level are averaged over about 0.1 eV, so beside a steep edge they take in its tail.", "The rest of the states lies in shells that aren't named, such as most elements' outer s, or in no orbital, as between the atoms. Most metals' empty p shells aren't projected on, so their neighbours' counts and shares take in part of that weight.", "These states are calculated without spin–orbit coupling, which would split Se 4p."], "values": {"filled_shells": {"Cu 3d": {"electrons_per_atom": 9.6, "centre_eV": -2.72, "lower_mark_eV": -4.0, "upper_mark_eV": -1.4}, "As 4s": {"electrons_per_atom": 1.8, "centre_eV": -11.05, "lower_mark_eV": -15.6, "upper_mark_eV": -3.9}, "As 4p": {"electrons_per_atom": 2.9, "centre_eV": null, "lower_mark_eV": null, "upper_mark_eV": -2.0}, "Se 4p": {"electrons_per_atom": 4.4, "centre_eV": -3.36, "lower_mark_eV": -6.3, "upper_mark_eV": -0.8}}, "states_at_the_fermi_level_per_eV_per_atom": 0.34, "mean_states_per_eV_per_atom_in_ranges_from_the_fermi_level": {"−1.5 to 0 eV": 0.59, "−0.3 to 0 eV": 0.39, "0 to 0.3 eV": 0.24, "0 to 1.5 eV": 0.27}, "shares_at_the_fermi_level_percent": {"Se 4p": 70, "Cu 3d": 21, "As 4p": 4, "As 4s": 1, "the rest": 5}, "states_at_the_fermi_level_per_eV_per_atom_of_its_element": {"Cu 3d": 0.32, "As 4s": 0.008, "As 4p": 0.063, "Se 4p": 0.43}}, "structure": {"cell": {"a": 18.546, "b": 3.514, "c": 6.452, "beta": 99.22}, "sites": [["Cu", "4i", 0.4055, 0, 0.0147], ["As", "4i", 0.0973, 0, 0.5198], ["Se", "2a", 0, 0, 0], ["Se", "4i", 0.1667, 0, 0.8663], ["Se", "4i", 0.3355, 0, 0.6316]], "relaxed_in": "r²SCAN+rVV10", "starting_structure": "a calculated one from the Alexandria database"}, "ground_state": {"method": "r²SCAN+rVV10", "program": "our DFT code", "energy_above_hull_meV_per_atom": 72, "magnetic_order": "none"}, "notes_on_the_results": {"notes": ["Part of As 4p lies far down, among the s bands, which pull its lower mark down to −11.2 eV, and can pull its centre too, which comes out at −4.63 eV, so neither is given as a value.", "Within 1.5 eV of the Fermi level the density of states, per eV and atom and averaged over about 0.1 eV, is highest (0.77) at −1.25 eV. Within 1.5 eV of the Fermi level it is lowest (0.16) at +0.45 eV."]}, "run_times": {"this_property": ["Our DFT code, r²SCAN+rVV10 single point with density of states (9 atoms, 600 k-points, 3,971-point k-mesh for the density of states): 85 s on 16 vCPUs (AMD EPYC)."]}}